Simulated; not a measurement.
{"formula": "RhI3", "space_group": "C2/m", "property": "refractive index and optical absorption", "method": {"name": "r²SCAN+rVV10 by independent particles, moved to HSE06's gap, without excitons, local fields, phonons or spin–orbit coupling", "program": "dft", "known_error": "In our tests on 54 crystals with direct gaps over 1.2 eV, it missed the refractive index measured below the gap by 3% on average, while Abbe numbers were about a quarter too high, and absorption near the edge was often only half the measured."}, "notes": ["Local fields would lower the index and the absorption most for light polarised perpendicular to its layers. In our tests on four layered semiconductors, that index less the one within the layers was 0.2 to 0.6 too high, so a large birefringence may be half the real one, and a small one many times too small or of the wrong sign. If p, d or f levels of I form a band edge, spin–orbit coupling mixes them, which can brighten a weak or forbidden transition, though not one that parity forbids, and can shrink the spread between polarisations.", "The onsets share the error of HSE06's gap. In our tests on 13 compounds of Ru, Rh or Os without moments, to which it gave under 2.3 eV, HSE06's gap was always wider than the measured one, by 0.35 eV on average.", "Coordinates of k are in the reciprocal axes of the conventional cell.", "The remaining notes are on the crystal's structure and ground state.", "In our tests on compounds of Rh, Ir, Pd, Pt or Au with oxygen or a halogen, the gap in r²SCAN+rVV10 was typically 30 to 50% narrower than HSE06's, which may itself be too wide.", "With spin–orbit coupling a gap in r²SCAN+rVV10 is usually too narrow, so it needn't be nearer the real one than the gap without."], "caution": "Some of these results are doubtful; see the notes after them.", "structure": {"cell": {"a": 6.799, "b": 11.774, "c": 6.837, "beta": 107.87}, "sites": [["Rh", "4g", 0, 0.1666, 0], ["I", "4i", 0.2187, 0, 0.234], ["I", "8j", 0.2471, 0.3238, 0.2309]], "relaxed_in": "r²SCAN+rVV10", "starting_structure": "a calculated one from the Materials Project"}, "values": {"refractive_index_at_long_wavelengths": 2.86, "electronic_permittivity": 8.19, "refractive_index_at_589_nm": 3.74, "refractive_index_at_589_nm_by_polarisation": {"nearly perpendicular to the ab plane": 3.44, "along b": 3.81, "at 9° from a": 3.94}, "birefringence_at_long_wavelengths": 0.231, "birefringence_at_589_nm": 0.503, "abbe_number": null, "onset_of_direct_absorption_at_1_per_μm_eV": 2.03, "onset_above_band_gap_eV": 0.13, "onset_of_direct_absorption_at_10_per_μm_eV": 2.25, "direct_absorption_at_589_nm_per_μm": 3.3, "efficiency_of_an_ideal_solar_cell_0.5_μm_thick_by_direct_absorption_percent": 20.5}, "ground_state": {"method": "r²SCAN+rVV10", "program": "dft", "energy_above_hull_meV_per_atom": 0, "magnetic_order": "none"}, "notes_on_the_results": {"notes": ["Every transition is moved up by 0.75 eV, which makes the least direct gap 2.01 eV, as in HSE06. The band gap in HSE06 is 1.90 eV, and without phonons nothing is absorbed between the two.", "The transition across r²SCAN+rVV10's least direct gap, at the zone-boundary point k = (0, 1, 0), is forbidden or nearly so: its Kane energy 2|p|²/m is under 0.01 eV. The first transition at that point whose mean Kane energy is 1 eV or more lies 1.00 eV higher.", "Some polarisation reaches 1 per μm at 2.01 eV, and at 2.12 eV all of them do, a spread of 0.10 eV. The first polarisation lies along b and the last along c, 90° apart.", "Up to 9 eV, the mean ε₂, smoothed by 0.1 eV, has peaks of 12 at 2.8 eV, 11 at 3.2 eV, 3.3 at 6.0 eV and 5.4 at 8.3 eV.", "Light of 589 nm lies above the direct gap, so the index there is the real part of a complex one, which we haven't tested and which can change fast with the wavelength. The mean index rises by 0.5221 from 656 to 486 nm, for an Abbe number of 5.3, which doesn't count, since the crystal absorbs at or near those wavelengths.", "Sunlight (AM1.5G) offers 17.0 mA/cm² above the band gap of 1.90 eV, of which a film 500 nm thick on a mirror, with no reflection at its front, absorbs 14.0 by direct transitions. With only the radiative loss of a perfect absorber with that gap, a film's efficiency would be 20.5%.", "Spin–orbit coupling, which is left out, narrows the least direct gap by 0.42 eV, and may move the onsets by as much. The absorption at 589 nm could then be much stronger. A solar cell's efficiency could be far from this one."]}, "run_times": {"this_property": ["HSE06 single point with band energies (8 atoms, 63 k-points, bands at 7 k-points): 31 s on 16 vCPUs (Intel Xeon).", "r²SCAN+rVV10 single point with independent-particle optics (8 atoms, 4×4×4 k-mesh, 124 bands, k·p interpolation between the k-points): 84 s on 4 vCPUs (Intel Xeon).", "r²SCAN+rVV10 single point with independent-particle optics (8 atoms, 4×4×4 k-mesh, 1 k-point for the optics, 24 empty bands): 41 s on 4 vCPUs (Intel Xeon).", "Together these used 17 vCPU-minutes."]}}